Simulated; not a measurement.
{"property": "core-level binding energies and their shifts (XPS)", "surface": "dried amorphous SiO₂, with strained, exposed Si and 1.4 free OH per nm²", "species": "HfCp2Cl2 (dichlorobis(cyclopentadienyl)hafnium), adsorbed whole. Its Hf is bonded to 1 O of the surface; 2 of its Cl are each bonded to 1 Si of the surface.", "structure_from": "r²SCAN+rVV10 in our DFT code relaxed it, after a search with a learned potential. It's the lowest structure found in which the adsorbate stays whole, and its reactions, which may lead lower, weren't searched for.", "series": ["Core levels after adsorption of compounds of Hf on dried amorphous SiO₂, with strained, exposed Si and 1.4 free OH per nm², changing the ligands", "Core levels after adsorption of HfCp2Cl2 on amorphous SiO₂, changing how the surface is ended"], "slab": "The slab was cut from a glass that the learned potential PET-MAD-S 1.6 quenched from the melt, and that r²SCAN+rVV10 relaxed to zero stress. Its lower part is held, and the cut bonds there are capped with H or OH. That potential chose which silanols to condense, and annealed the top, and r²SCAN+rVV10 then chose among several forms. Here its cell has 58 O, 29 Si, 18 H, Hf, 10 C and 2 Cl in all, on 1.45 nm², which makes 0.69 of the added species per nm². This is one patch of 1.5 nm² of one glass, whose sites differ from each other and from other patches'. It has strained small rings, and hollows about 5 Å deep. Its two silanols are a vicinal pair, with no hydrogen bond. One top Si is strongly flattened, and may be unusually reactive. The clean face is metastable, as a rearranged form of a slab of 95 atoms lies about 2.4 eV lower in r²SCAN+rVV10.", "definition": "A binding energy is the energy that takes one electron out of that atom's core shell, with the other electrons relaxed and the nuclei held, as in the main line of an X-ray photoelectron spectrum (XPS). It counts from the clean face's vacuum level, with the substrate's own lines held where they are on the clean face, as spectra are aligned in practice. A measured spectrum counts from the sample's Fermi level, and so lies several eV lower, so it's the distances between the lines here, the substrate's included, that compare with one. A shift is this line less the other, so that a positive one is a higher binding energy. Its initial-state part is the change in the depth of the shell's Kohn–Sham level without a hole, and its final-state part is the rest, which is negative where the hole is better screened. Satellites, multiplets and vibrations are left out.", "method": "Plane-wave PAW DFT in VASP 6.6.1, in r²SCAN, HSE06 and PBEsol, all on that one structure, with a cutoff of 450 eV, real-space projectors, Gaussian smearing of 0.05 eV, the Γ point, and the Coulomb kernel cut off across the vacuum. The PAW files are O, Si_GW, H, Hf_sv_GW, C and Cl_GW. Each energy is the difference of two self-consistent total energies, with and without the hole (ΔSCF). The hole is spherical and has no spin, and the rest of the core is frozen. The runs have no spin. The electron leaves the slab. Our own classical correction turns the thin slab, with a hole in every cell, into a thick solid with one hole. It treats the hole as a charge in a layered dielectric (after Komsa and Pasquarello, Phys. Rev. Lett. 110, 095505, 2013), whose permittivity is the slab's own answer to a field in r²SCAN. With a hole the bands' fillings are held, with few or no empty bands, so VASP's warnings of too few bands and of their order are expected. The energy is minimised until a step gains under 3 meV, or for at most 16 steps (twice, if those still gain over 30), in PBEsol from the ground state's orbitals, and then in each other functional from the last one's. That aims at the state which grows out of the ground state, though where the hole pulls an empty level down, electrons can drift into it. Charges are Bader's, from critic2, and count the hole's own. They're only a rough guide to a shift, since a hole makes its atom's basin swell, and the border between two atoms of one element moves easily. So a species' gain of Bader electrons overstates what the hole draws from the slab, most of all where its atom is bonded to the surface. A bond here is a distance within about 0.4 Å of the sum of two covalent radii.", "scale": "The calculation gives only differences, so each functional is made to match one measured line of each element, which no shift depends on: Hf 4f7/2 at 14.2 eV from the Fermi level in hafnium (as given by the X-Ray Data Booklet), with HSE06 made to match r²SCAN on HfCl4 gas instead; Cl 2p3/2 at 207.39 eV in HCl gas (as given by Beach, 1985); C 1s at 290.84 eV in CH4 gas (as given by Wang and Chong, 2025); Si 2p3/2 at 107.1 eV in SiH4 gas (our estimate from the 107.3 eV that Ozaki et al., 2016 give for Si 2p, which we take for the doublet's centre); O 1s at 539.9 eV in H2O gas (as given by Ozaki et al., 2016). ", "known_errors": "Our lab check was on OH, water and small molecules on oxides, half of them on TiO₂. r²SCAN missed 14 measured shifts between two lines of one element in one sample by 0.30 eV on average, or 11% of their mean size (HSE06 by 0.31 eV and PBEsol by 0.29 eV), and by 1.1 at most, and had the right sign in 14 of the 14 of 0.2 eV or more. It missed 4 distances between lines of unlike elements by 0.34 eV on average, or 0.16% (HSE06 by 0.26 eV and PBEsol by 0.53 eV), and by 0.5 at most. That met our own marks. It had no case like this one, with such a species on this sort of substrate, so these values' errors may be larger. A transition metal's own line in a compound is less sure: r²SCAN missed 6 measured shifts of Ti, Cr, Fe and Co between gases by 0.45 eV on average, or 18% (HSE06 by 0.30 eV). The scale of Hf is set in a metallic crystal, and carries over to other materials less well. On such scales r²SCAN's binding energies of gases were off from measurements by -0.1 to +0.1 eV for Sn, -1.2 to -0.3 eV for Ti, -1.1 to -0.3 eV for Cr, +0.3 to +0.4 eV for Fe and +0.2 to +0.9 eV for Co (at most 0.3%), and no other element was tested. A distance between such a line and another element's has that error too, and shifts between like compounds should be surer. On the molecules by which we chose the PAW files, r²SCAN's shifts differed on average from those of all-electron PySCF, whose whole core relaxes, by 0.04 eV for Hf (2%; 3 molecules; 0.25 eV in the final-state part alone), 0.09 eV for Cl (3%; 7 molecules; 0.03 eV in the final-state part alone), 0.05 eV for C (1%; 10 molecules; 0.03 eV in the final-state part alone), 0.18 eV for Si (7%; 6 molecules; 0.11 eV in the final-state part alone) and 0.03 eV for O (2%; 8 molecules; 0.05 eV in the final-state part alone). In tests on a few insulators and semiconductors, a line moved by 0.03 eV on average and 0.16 at most with the holes twice as far apart, at the same coverage (21 holes, in PBEsol); by 0.03 eV on average and 0.10 at most with a thicker slab (9 holes, in PBEsol); by 0.01 eV on average and 0.08 at most with a finer k-mesh (15 holes, in PBEsol); by 0.03 eV on average and 0.13 at most with a cutoff of 600 eV and exact projectors (9 holes, in r²SCAN). Between our thin slabs of one compound, the distance of the substrate's own lines from each other varies by up to about 0.4 eV (0.7 in SrTiO₃). No shift of a surface species from a free molecule was checked against measurements, and such a one also has the error of the face's vacuum level. The lines are for this coverage, and include the field of the species in the other cells. In three PBEsol tests outside metals, a quarter of the coverage moved a line by 0.14 to 0.37 eV, or 14 to 27% of the species' change to the vacuum level. A line also depends on its structure: bonds 0.02 Å shorter moved one molecule's Hf 4f by 0.22 eV.", "substrate": {"about": "Its own lines are of a hole on one atom near the clean slab's middle, which is only 5 Å under its outermost atoms, moved by their initial-state shifts to the mean of that element's atoms there.", "binding_energy_eV": {"Si 2p3/2": {"r²SCAN": 108.81, "HSE06": 108.85, "PBEsol": 108.57}, "O 1s": {"r²SCAN": 538.17, "HSE06": 538.16, "PBEsol": 538.18}}, "standard_deviation_of_those_atoms'_levels_in_r²SCAN_eV": {"Si": 0.18, "O": 0.16}, "electronic_permittivity_in_the_slab's_middle_in_r²SCAN": 2.3, "change_of_the_vacuum_level_from_the_clean_face's_in_r²SCAN_eV": -1.53}, "lines": [{"line": "Hf 4f7/2", "atom": "Hf1", "which_is": "Hf in HfCp2Cl2, bonded to 10 C and 2 Cl, and to O of the surface", "atoms_like_it_with_itself": 1, "bond_lengths_ang": {"C": "2.47 to 2.54", "Cl": [2.65, 2.69], "surface O": [2.14]}, "height_over_the_clean_face's_outermost_heavy_atom_ang": 1.7, "binding_energy_eV": {"r²SCAN": 23.08, "HSE06": 22.99, "PBEsol": 22.75}, "shifts": [{"from": "free HfCp2Cl2's Hf bonded to 2 Cl and 10 C", "eV": {"r²SCAN": 0.87, "HSE06": 0.91, "PBEsol": 0.8}, "initial-state_part_in_r²SCAN_eV": 1.59, "final-state_part_in_r²SCAN_eV": -0.72}], "in_r²SCAN": {"bader_charge_without_and_with_the_hole_e": [2.24, 2.12], "species'_gain_of_bader_electrons_with_the_hole": 0.19, "correction_for_the_hole's_images_already_included_eV": 2.51}}, {"line": "Cl 2p3/2", "atom": "Cl2", "which_is": "Cl in HfCp2Cl2, bonded to Hf, and to Si of the surface", "atoms_like_it_with_itself": 1, "bond_lengths_ang": {"Hf": [2.69], "surface Si": [2.26]}, "height_over_the_clean_face's_outermost_heavy_atom_ang": 1.0, "binding_energy_eV": {"r²SCAN": 205.6, "HSE06": 205.62, "PBEsol": 205.61}, "shifts": [{"from": "free HfCp2Cl2's Cl bonded to Hf", "eV": {"r²SCAN": 1.4, "HSE06": 1.44, "PBEsol": 1.33}, "initial-state_part_in_r²SCAN_eV": 2.08, "final-state_part_in_r²SCAN_eV": -0.68}], "in_r²SCAN": {"bader_charge_without_and_with_the_hole_e": [-0.7, 0.0], "species'_gain_of_bader_electrons_with_the_hole": 0.16, "correction_for_the_hole's_images_already_included_eV": 2.43}}, {"line": "Cl 2p3/2", "atom": "Cl3", "which_is": "Cl in HfCp2Cl2, bonded to Hf, and to Si of the surface", "atoms_like_it_with_itself": 1, "bond_lengths_ang": {"Hf": [2.65], "surface Si": [2.21]}, "height_over_the_clean_face's_outermost_heavy_atom_ang": 0.6, "binding_energy_eV": {"r²SCAN": 205.99, "HSE06": 206.01, "PBEsol": 205.98}, "shifts": [{"from": "free HfCp2Cl2's Cl bonded to Hf", "eV": {"r²SCAN": 1.8, "HSE06": 1.84, "PBEsol": 1.7}, "initial-state_part_in_r²SCAN_eV": 2.48, "final-state_part_in_r²SCAN_eV": -0.68}], "in_r²SCAN": {"bader_charge_without_and_with_the_hole_e": [-0.71, -0.01], "species'_gain_of_bader_electrons_with_the_hole": 0.14, "correction_for_the_hole's_images_already_included_eV": 2.41}}, {"line": "C 1s", "atom": "C4", "which_is": "C in HfCp2Cl2, bonded to H, 2 C and Hf", "atoms_like_it_with_itself": 10, "bond_lengths_ang": {"H": [1.08], "C": [1.42, 1.42], "Hf": [2.47]}, "height_over_the_clean_face's_outermost_heavy_atom_ang": 3.4, "binding_energy_eV": {"r²SCAN": 291.11, "HSE06": 291.21, "PBEsol": 291.14}, "shifts": [{"from": "free HfCp2Cl2's C bonded to H, 2 C and Hf", "eV": {"r²SCAN": 0.57, "HSE06": 0.6, "PBEsol": 0.52}, "initial-state_part_in_r²SCAN_eV": 1.21, "final-state_part_in_r²SCAN_eV": -0.64}], "in_r²SCAN": {"bader_charge_without_and_with_the_hole_e": [-0.08, -1.27], "species'_gain_of_bader_electrons_with_the_hole": 0.13, "range_of_the_like_atoms'_initial-state_shifts_from_this_one_eV": [-0.37, 0.17], "correction_for_the_hole's_images_already_included_eV": 2.56}}, {"line": "Si 2p3/2", "atom": "Si5", "which_is": "surface Si bonded to 4 O, and to Cl of the species", "atoms_like_it_with_itself": 1, "bond_lengths_ang": {"O": [1.66, 1.7, 1.72, 1.75], "species Cl": [2.26]}, "height_over_the_clean_face's_outermost_heavy_atom_ang": -1.1, "binding_energy_eV": {"r²SCAN": 109.1, "HSE06": 109.18, "PBEsol": 108.84}, "shifts": [{"from": "the substrate's own line", "eV": {"r²SCAN": 0.29, "HSE06": 0.33, "PBEsol": 0.27}, "initial-state_part_in_r²SCAN_eV": 0.78, "final-state_part_in_r²SCAN_eV": -0.49}], "in_r²SCAN": {"bader_charge_without_and_with_the_hole_e": [3.18, 3.16], "correction_for_the_hole's_images_already_included_eV": 2.34}}, {"line": "Si 2p3/2", "atom": "Si6", "which_is": "surface Si bonded to 4 O, and to Cl of the species", "atoms_like_it_with_itself": 1, "bond_lengths_ang": {"O": [1.66, 1.69, 1.7, 1.92], "species Cl": [2.21]}, "height_over_the_clean_face's_outermost_heavy_atom_ang": -1.4, "binding_energy_eV": {"r²SCAN": 109.53, "HSE06": 109.63, "PBEsol": 109.23}, "shifts": [{"from": "the substrate's own line", "eV": {"r²SCAN": 0.72, "HSE06": 0.78, "PBEsol": 0.66}, "initial-state_part_in_r²SCAN_eV": 1.25, "final-state_part_in_r²SCAN_eV": -0.53}], "in_r²SCAN": {"bader_charge_without_and_with_the_hole_e": [3.18, 3.13], "correction_for_the_hole's_images_already_included_eV": 2.32}}, {"line": "O 1s", "atom": "O7", "which_is": "surface O bonded to 2 Si, and to Hf of the species", "atoms_like_it_with_itself": 1, "bond_lengths_ang": {"Si": [1.7, 1.92], "species Hf": [2.14]}, "height_over_the_clean_face's_outermost_heavy_atom_ang": -0.5, "binding_energy_eV": {"r²SCAN": 537.4, "HSE06": 537.4, "PBEsol": 537.47}, "shifts": [{"from": "the substrate's own line", "eV": {"r²SCAN": -0.77, "HSE06": -0.76, "PBEsol": -0.71}, "initial-state_part_in_r²SCAN_eV": 0.18, "final-state_part_in_r²SCAN_eV": -0.95}], "in_r²SCAN": {"bader_charge_without_and_with_the_hole_e": [-1.53, -0.92], "correction_for_the_hole's_images_already_included_eV": 2.38}}], "agreement_of_the_functionals": {"shifts_whose_sign_they_agree_on": 7, "shifts_whose_sign_they_disagree_on": 0, "their_mean_span": "0.10 eV, or 10% of the shifts' mean size"}, "clean_face's_top_atoms'_binding_energies_in_r²SCAN_eV": ["O bonded to H and Si, 0.3 Å deep: 538.64", "Si bonded to 4 O, 1.1 Å deep: 109.34", "O bonded to 2 Si, 1.6 Å deep: 537.91"], "structure": {"about": "In Å, with z along the outward normal. The atoms with lines are numbered, and the rest of the species and the slab's nearest atoms follow.", "cell_ang": [[12.048, 0.0, 0.0], [-0.184, 12.041, 0.0], [0.0, 0.0, 25.0]], "atoms": ["Hf1 0.00 0.00 0.00", "Cl2 -2.10 1.53 -0.71", "Cl3 1.82 -1.55 -1.13", "C4 0.40 1.73 1.72", "Si5 -1.21 1.13 -2.75", "Si6 0.88 -1.28 -3.12", "O7 0.02 0.12 -2.14", "C -1.95 -0.75 1.40", "C -2.04 -1.49 0.19", "C -0.93 -2.34 0.12", "C -0.14 -2.13 1.29", "C -0.81 -1.19 2.10", "H -2.66 -0.01 1.74", "H -2.81 -1.38 -0.56", "H -0.69 -3.01 -0.69", "H 0.78 -2.64 1.53", "H -0.48 -0.83 3.06", "C 0.63 2.37 0.47", "C 1.43 0.77 1.91", "C 2.26 0.80 0.77", "C 1.75 1.77 -0.13", "H 0.02 3.14 0.04", "H -0.40 1.96 2.41", "H 1.57 0.14 2.77", "H 3.12 0.18 0.60", "H 2.15 2.02 -1.10", "O -1.56 1.53 -4.32", "O 1.55 -0.08 -4.05", "O -0.61 -2.07 -3.12", "O 1.90 -2.52 -3.68", "O -0.31 2.58 -2.53", "O -2.37 -0.18 -2.85", "O 3.56 3.70 -1.74", "O -3.46 -2.62 -2.69", "Si -2.23 -1.70 -3.33", "Si -0.93 1.00 -5.69", "O -0.61 -0.58 -5.58", "H 4.47 3.85 -1.48", "O -1.31 4.95 -2.09", "Si -0.17 4.13 -2.92", "O 1.29 4.73 -2.47", "Si 1.82 0.61 -5.50", "Si 3.07 -2.96 -4.72", "O -0.17 -3.17 -5.52", "Si 2.88 4.87 -2.66", "Si -1.22 -2.03 -5.90"]}, "run_times": ["the ground state of a slab in VASP, in PBEsol and then r²SCAN and then HSE06, with its answer to a field (118 atoms): 1,901 s on 16 vCPUs (AMD EPYC).", "a core hole of a slab in VASP, in PBEsol and then r²SCAN and then HSE06, 7 runs (118 atoms): 807 to 1,185 s each on 16 vCPUs (AMD EPYC, Intel Xeon)."]}